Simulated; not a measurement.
{"formula": "Ba2CaMoO6", "space_group": "Fm-3m", "property": "dielectric response", "method": {"name": "r²SCAN perturbation theory, at 0 K", "program": "dft", "known_error": "In our tests against measurements, in r²SCAN, electronic permittivities under 5, in transition metals' compounds, were typically 10% off (4 crystals)."}, "notes": ["The indices and the reflectance, at normal incidence, hold well below the gap and above the vibrations, and the polarisability is by Clausius and Mossotti's relation.", "Tensors have x along a and y in the plane of a and b, and a Born tensor is that of the atom at its site's listed position, with a row for each direction of the field.", "The listed frequencies are harmonic, at Γ and transverse, with each degenerate set given once, and a negative one is imaginary. Stability away from Γ wasn't calculated.", "The remaining notes are on the crystal's structure and ground state.", "The gap in r²SCAN is typically 20 to 30% too narrow, by our tests."], "caution": "Some of these results are doubtful; see the notes after them.", "values": {"static_permittivity": null, "electronic_permittivity": 4.44, "ionic_permittivity": null, "refractive_index": 2.11, "principal_refractive_indices": [2.106, 2.106, 2.106], "birefringence": 0.0, "reflectance_below_the_gap": 0.127, "electronic_polarisability_Å3_per_formula_unit": 18.8, "static_permittivity_tensor": null, "electronic_permittivity_tensor": [[4.44, 0, 0], [0, 4.44, 0], [0, 0, 4.44]], "born_charges_e": [{"site": "Ba", "mean": 2.76}, {"site": "Ca", "mean": 3.28}, {"site": "Mo", "mean": 7.07}, {"site": "O", "mean": -2.64, "tensor": [[-4.23, 0, 0], [0, -1.85, 0], [0, 0, -1.85]]}], "infrared_active_frequencies_cm-1": [95, 249, 338, 577], "permittivity_that_each_adds": null, "other_optical_frequencies_cm-1": [-77, 94, 172, 403, 556, 811], "highest_polar_longitudinal_frequency_cm-1": 731}, "structure": {"cell": {"a": 8.391}, "sites": [["Ba", "8c", 0.25, 0.25, 0.25], ["Ca", "4a", 0, 0, 0], ["Mo", "4b", 0.5, 0.5, 0.5], ["O", "24e", 0.2712, 0, 0]], "relaxed_in": "r²SCAN", "starting_structure": "a measured one from the Crystallography Open Database"}, "measured": ["The measured highest Raman-active phonon that isn't an LO mode is 802 cm⁻¹, by Raman scattering (Liegeois-Duyckaerts and Tarte, Spectrochimica Acta Part A, 1974).", "A measured frequency includes anharmonicity, which a harmonic one leaves out, and a mode that the measurement doesn't see can lie higher."], "ground_state": {"method": "r²SCAN", "program": "dft", "energy_above_hull_meV_per_atom": 0, "magnetic_order": "none"}, "notes_on_the_results": {"notes": ["The static permittivity is too unsure to count as a result. A vibration at Γ is imaginary, at 77i cm⁻¹, so in r²SCAN the crystal would distort, unless zero-point motion or heat holds it. The ions' response holds only at a minimum. Moving the atoms along the vibration at 77i cm⁻¹ would lower the space group to I4/m, R-3 or C2/m, or further, depending on how its components are combined. As calculated, the static permittivity would be 36.8.", "The lowest optical vibration's kinetic energy is 100% O, and the highest one's 100% O.", "The structure's symmetry forbids piezoelectricity."]}, "run_times": {"this_property": ["r²SCAN DFPT Γ-point phonons, permittivity and Born charges with their ground state (10 atoms, 5×5×5 k-mesh, 6×6×6 k-mesh for the field's response in a reduced basis): 76 s on 16 vCPUs (AMD EPYC)."]}}